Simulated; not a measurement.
{"formula": "AgBiOSe", "space_group": "Pca2_1", "property": "orbital make-up of the electronic states", "method": {"name": "r²SCAN, with Löwdin's projections of the states", "program": "our DFT code", "known_error": "In our tests on 61 crystals, our DFT code and VASP agreed within 0.05 eV on a centre and 1 point on a share nine times in ten, but another choice of orbitals often changes a share by 10 to 60% of itself, and typically moves a centre by 0.1 eV, or by 0.3 for an early metal's d and 0.7 for a metal's p."}, "notes": ["Our DFT code projects the states on free atoms' orbitals, made orthogonal by Löwdin's method, and our own script averages over energy, so counts and shares are approximate.", "A shell's centre is the mean energy of the middle 80% of its filled states, over all its element's atoms, and its marks are the means around their 10% and 90% points. Its count includes its share of the bonds, so a formally empty shell has one too.", "What a shell has below the lowest energy that is counted, as in the 2s bands of N, O and F, is left out, so its count can be short.", "Energies are from the valence-band top, and states are counted down to −12 eV, or −17 for Bi 6s. A shell may have gaps between its marks, so its centre is a mean and needn't be a level. Weight in a distant band can pull a mark far out, and the centre too.", "The shares of the highest filled and the lowest empty state are means over any states that are degenerate with them. Those within 0.3 eV can differ, since a flatter band nearby can outweigh that state.", "The rest of the states lies in shells that aren't named, such as most elements' outer s, or in no orbital, as between the atoms. Most metals' empty p shells aren't projected on, so their neighbours' counts and shares take in part of that weight.", "These states are calculated without spin–orbit coupling, which would split Bi 6p and Se 4p.", "The remaining notes are on the crystal's structure and ground state.", "r²SCAN puts Cu's and Ag's filled d levels too high, so such a compound's gap is typically 0.6 to 1.1 eV too narrow, and can close.", "With spin–orbit coupling a gap in r²SCAN is usually too narrow, so it needn't be nearer the real one than the gap without."], "values": {"filled_shells": {"Ag 4d": {"electrons_per_atom": 9.8, "centre_eV": -3.78, "lower_mark_eV": -4.9, "upper_mark_eV": -2.1}, "Bi 6s": {"electrons_per_atom": 1.8, "centre_eV": -9.7, "lower_mark_eV": -11.4, "upper_mark_eV": -2.4}, "Bi 6p": {"electrons_per_atom": 1.5, "centre_eV": -4.33, "lower_mark_eV": -6.0, "upper_mark_eV": -1.7}, "O 2p": {"electrons_per_atom": 4.9, "centre_eV": -3.9, "lower_mark_eV": -7.0, "upper_mark_eV": -1.9}, "Se 4p": {"electrons_per_atom": 4.8, "centre_eV": -2.17, "lower_mark_eV": -5.1, "upper_mark_eV": -0.4}}, "shares_within_0.3_eV_of_the_valence_band_top_percent": {"Se 4p": 70, "Ag 4d": 14, "O 2p": 6, "Bi 6s": 4, "Bi 6p": 4, "the rest": 2}, "shares_within_0.3_eV_of_the_conduction_band_bottom_percent": {"Bi 6p": 57, "Se 4p": 11, "Bi 6s": 3, "Ag 4d": 3, "O 2p": 2, "the rest": 24}, "shares_of_the_highest_filled_state_percent": {"Se 4p": 66, "Ag 4d": 14, "O 2p": 8, "Bi 6s": 6, "Bi 6p": 2, "the rest": 2}, "shares_of_the_lowest_empty_state_percent": {"Bi 6p": 52, "Se 4p": 9, "Bi 6s": 6, "Ag 4d": 4, "O 2p": 2, "the rest": 28}}, "structure": {"cell": {"a": 5.642, "b": 9.696, "c": 5.618}, "sites": [["Ag", "4a", 0.1831, 0.0144, 0], ["Bi", "4a", 0.0019, 0.3726, 0.2218], ["O", "4a", 0.2487, 0.5001, 0.9624], ["Se", "4a", 0.0004, 0.7953, 0.205]], "relaxed_in": "r²SCAN", "starting_structure": "a calculated one from the Open Quantum Materials Database"}, "ground_state": {"method": "r²SCAN", "program": "our DFT code", "energy_above_hull_meV_per_atom": 0, "magnetic_order": "none"}, "notes_on_the_results": {"notes": ["The remaining notes are on the crystal's structure and ground state.", "The crystal's relaxation began in space group P2_1 with 16 atoms in the primitive cell, and ended within 0.03 Å of the higher symmetry of space group Pca2_1."]}, "run_times": {"this_property": ["Our DFT code, r²SCAN single point with density of states (16 atoms, 75 k-points, 600-point k-mesh for the density of states): 59 s on 16 vCPUs (AMD EPYC)."]}}